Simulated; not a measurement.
{"formula": "Sc4HfAg3", "space_group": "P4/mmm", "property": "surface energy and work function", "of": {"face": "(0 0 1)", "terminations": ["Ag, with Sc at 1.81 Å, Ag at 3.62 Å and Sc at 5.42 Å beneath it as cut", "Sc, with Hf at 2.16 Å beneath it as cut"]}, "method": {"name": "r²SCAN on a slab", "program": "dft", "known_error": "In our r²SCAN tests, work functions were 0.2 eV too low on average and up to 0.7 (37 faces of 16 crystals), and five elements' mean surface energies within 21% of measurement; compounds' are untested."}, "notes": ["The surface stress is rough: in our test on one face of a metal, it went from 0.8 to 1.9 N/m with the mesh and the thickness.", "The cut breaks 36.8 Sc–Ag (2.98 Å) and 9.2 Sc–Sc (3.67 Å) bonds per nm², for the two new faces together.", "The slab's two sides differ, so its energy and stress are their means, and any pair of numbers is in the order of the terminations.", "The slab is bare and stoichiometric. A learned potential (PET-OMat) chose its cut and starting positions, from which r²SCAN relaxed it, with its middle held. A reconstruction may have been missed, and no other thickness was tried.", "The values leave out spin–orbit coupling."], "values": {"mean_surface_energy_J_per_m2": 1.25, "work_function_eV": [4.0, 2.81], "mean_tensile_surface_stress_averaged_over_directions_N_per_m": 1.0, "outer_atoms_move_out_from_slab_middle_A": [{"Ag": -0.06}, {"Sc": -0.12}]}, "structure": {"cell": {"a": 3.295, "c": 15.287}, "sites": [["Sc", "2g", 0, 0, 0.1416], ["Sc", "2g", 0, 0, 0.3819], ["Hf", "1c", 0.5, 0.5, 0], ["Ag", "1d", 0.5, 0.5, 0.5], ["Ag", "2h", 0.5, 0.5, 0.2635]], "relaxed_in": "r²SCAN", "starting_structure": "a calculated one from the Alexandria database", "slab": {"atoms": 8, "thickness_A": 15.3, "surface_cell": {"a": 3.3, "b": 3.3, "gamma": 90.0}}}, "ground_state": {"method": "r²SCAN", "program": "dft", "energy_above_hull_meV_per_atom": 36, "magnetic_order": "none"}, "notes_on_the_results": {"notes": ["Another cut of this face gives 1.33 J/m², as the mean of its two sides."]}, "run_times": {"this_property": ["The learned potential PET-OMat, first guess at the structure, which DFT may not use (8 atoms): 11 s on 4 vCPUs (AMD EPYC).", "The learned potential PET-OMat, screening and relaxations of candidate slabs, 3 runs (at most 112 atoms): from 68 s (1 face) to 4.0 min (15 faces) on 16 vCPUs (AMD EPYC), summing to 6.3 min.", "r²SCAN relaxation in a fixed cell, 2 runs (8 atoms, 121 k-points, cell with vacuum): 47 s (3 steps) and 59 s (4 steps) on 4 vCPUs (Intel Xeon).", "r²SCAN relaxation in a fixed cell, 4 runs (cell with vacuum): from 97 s (32 atoms, 33 k-points, 5 steps) to 9.4 min (64 atoms, 22 k-points, 8 steps) on 16 vCPUs (Intel Xeon), summing to 17 min.", "r²SCAN single point, 5 runs (8 atoms): from 37 s (289 k-points, cell with vacuum) to 3.2 min (1,428 k-points) on 4 vCPUs (Intel Xeon), summing to 7.5 min.", "r²SCAN single point, 5 runs: from 42 s (16 atoms, 714 k-points) to 6.3 min (64 atoms, 34 k-points, cell with vacuum) on 16 vCPUs, summing to 12 min.", "Together these used 10 vCPU-hours.", "These runs were for 6 cuts of its faces together."]}}